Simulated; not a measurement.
{"formula": "BaCa2Ag4", "space_group": "Immm", "property": "Bader charges", "method": {"name": "r²SCAN, with Bader's analysis of the density", "program": "our DFT code", "known_error": "In our tests on over 100 crystals, our DFT code's and VASP's mean charges of an element differed by 0.01 e in the median, and by about 0.3 e at most, in perchlorates, where our DFT code's match a calculation with all the electrons."}, "notes": ["Sites are numbered by element in the order of the structure's list, and are given only where an element's atoms differ by 0.05 e or more.", "A Bader charge is not an oxidation state: in a salt it's usually smaller, and in an alloy it also counts how the atoms share the space.", "Our own script averages the atoms' charges, and gives any maximum of the density on a bond between two like atoms of a non-metal or metalloid to those atoms.", "Electrons between the atoms, as in an electride, count as an atom's unless the density has a maximum there."], "values": {"mean_charges_e": {"Ba": 1.25, "Ca": 1.36, "Ag": -0.99}, "charges_of_unlike_sites_e": {"Ag1": -0.77, "Ag2": -1.21}, "mean_basin_volumes_Å3": {"Ba": 27.9, "Ca": 16.7, "Ag": 33.8}}, "structure": {"cell": {"a": 4.219, "b": 4.686, "c": 19.864}, "sites": [["Ba", "2a", 0, 0, 0], ["Ca", "4j", 0.5, 0, 0.311], ["Ag", "4i", 0, 0, 0.4282], ["Ag", "4j", 0.5, 0, 0.1512]], "relaxed_in": "r²SCAN", "starting_structure": "a calculated one from the Alexandria database"}, "ground_state": {"method": "r²SCAN", "program": "our DFT code", "energy_above_hull_meV_per_atom": 17, "magnetic_order": "none"}, "run_times": {"this_property": ["Our DFT code, r²SCAN single point with Bader charges (7 atoms, 480 k-points): 23 s on 4 vCPUs (AMD EPYC)."]}}